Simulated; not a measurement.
{"formula": "Ba2FeScO5", "space_group": "Cmc2_1", "property": "refractive index and optical absorption", "method": {"name": "r²SCAN+U by independent particles, moved to HSE06's gap, without excitons, local fields, phonons or spin–orbit coupling", "program": "dft", "known_error": "We have no test on magnets, and in our tests on 54 other crystals with direct gaps over 1.2 eV, it missed the refractive index measured below the gap by 3% on average."}, "notes": ["In a magnet one shift for all transitions is crude, and those within an ion's own shell, which colour many such crystals, are missing.", "The onsets share the error of HSE06's gap. In our tests on 44 magnetic insulators of 3d metals, HSE06 missed the measured gap, mostly an edge of absorption, by 0.7 eV on average, and was usually too wide.", "The remaining notes are on the crystal's structure and ground state.", "In our tests on oxides, the gap in r²SCAN with a U missed measured ones by 0.5 eV on average, and was about as often too wide as too narrow.", "r²SCAN+U can choose the wrong magnetic order, or give one to a crystal that really has none."], "caution": "Some of these results are doubtful; see the notes after them.", "values": {"refractive_index_at_long_wavelengths": 1.97, "electronic_permittivity": 3.88, "refractive_index_at_589_nm": 2.01, "refractive_index_at_589_nm_by_polarisation": {"along a": 2.05, "along b": 2.02, "along c": 1.98}, "birefringence_at_long_wavelengths": 0.062, "birefringence_at_589_nm": 0.069, "abbe_number": 29, "onset_of_direct_absorption_at_1_per_μm_eV": 4.33, "onset_above_band_gap_eV": 0.07, "onset_of_direct_absorption_at_10_per_μm_eV": 4.66, "direct_absorption_at_589_nm_per_μm": 0, "efficiency_of_an_ideal_solar_cell_0.5_μm_thick_by_direct_absorption_percent": 0.0}, "structure": {"cell": {"a": 3.41, "b": 15.063, "c": 10.942}, "sites": [["Ba", "4a", 0, 0.1125, 0], ["Ba", "4a", 0, 0.1338, 0.3665], ["Fe", "4a", 0, 0.4422, 0.2329], ["Sc", "4a", 0, 0.2118, 0.6563], ["O", "4a", 0, 0.0541, 0.6538], ["O", "4a", 0, 0.2891, 0.0378], ["O", "4a", 0, 0.3198, 0.2857], ["O", "4a", 0, 0.3406, 0.6777], ["O", "4a", 0, 0.499, 0.3814]], "relaxed_in": "r²SCAN+U (U = 2.5 eV on Fe)", "starting_structure": "a calculated one from the Alexandria database"}, "ground_state": {"method": "r²SCAN+U", "program": "dft", "energy_above_hull_meV_per_atom": 93, "magnetic_order": "antiferromagnetic"}, "notes_on_the_results": {"notes": ["Every transition is moved up by 1.08 eV, which makes the least direct gap 4.31 eV, as in HSE06. The band gap in HSE06 is 4.26 eV, and without phonons nothing is absorbed between the two.", "The transition across r²SCAN+U's least direct gap is weak: its Kane energy 2|p|²/m is 0.02 eV, as a mean over polarisations (0.00 along a, 0.05 along b and 0.00 along c). The first transition at that point whose mean Kane energy is 1 eV or more lies 2.20 eV higher.", "The polarisations' onsets lie close together: their spread, from where one reaches 1 per μm to where all do, is 0.05 eV.", "Up to 11 eV, the mean ε₂, smoothed by 0.1 eV, has peaks of 4.0 at 7.3 eV and 5.0 at 9.7 eV.", "The order of its spins splits polarisations that the given structure makes alike, so the spread of the onsets is unsure, and the birefringence may owe something to that order.", "The remaining notes are on the crystal's structure and ground state.", "The crystal lies 93 meV per atom above another structure of this formula, one built by analogy with a form of Ba₂YFeO₅, in space group P2_1/m."]}, "run_times": {"this_property": ["HSE06 single point with band energies (36 atoms, 12 k-points, bands at 9 k-points, spin-polarised): 2.5 min on 16 vCPUs (AMD EPYC).", "r²SCAN+U single point with independent-particle optics (36 atoms, 72 k-points, 36-point k-mesh for the optics, 350 bands, k·p interpolation between the k-points, spin-polarised): 4.0 min on 16 vCPUs (AMD EPYC).", "r²SCAN+U single point with independent-particle optics (36 atoms, 72 k-points, 1 k-point for the optics, 139 empty bands, spin-polarised): 1.9 min on 16 vCPUs (AMD EPYC).", "Together these used 2.2 vCPU-hours."]}}